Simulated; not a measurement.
{"formula": "CaLa2O4", "space_group": "Fd-3m", "property": "effective masses", "method": {"name": "r²SCAN without spin–orbit coupling or phonons, as the bare bands' conductivity masses, averaged over each edge's carriers at 300 K", "program": "The DFT code and BoltzTraP2 26.3.1", "known_error": "We have no test on bands as narrow as its holes', whose masses depend strongly on the functional, and whose real carriers often hop as small polarons, while in our tests the electrons' masses of 12 semiconductors were 8% off HSE06's."}, "notes": ["The distance to the next band is the least at one k-point, among the states within 0.1 eV of the edge.", "The remaining notes are on the crystal's structure and ground state.", "The gap in r²SCAN is typically 20 to 30% too narrow, by our tests."], "caution": "The crystal's structure or ground state is in some doubt; see the notes after the results.", "structure": {"origin_choice": 2, "cell": {"a": 10.143}, "sites": [["Ca", "8a", 0.125, 0.125, 0.125], ["La", "16d", 0.5, 0.5, 0.5], ["O", "32e", 0.2598, 0.2598, 0.2598]], "relaxed_in": "r²SCAN", "starting_structure": "a calculated one from the Open Quantum Materials Database"}, "values": {"electron_mass_mₑ": 0.93, "electron_density_of_states_mass_mₑ": 1.5, "effective_density_of_conduction_states_at_300_K_per_cm3": 4.4e+19, "conduction_bottom_at": "Γ", "distance_to_the_next_conduction_band_eV": 0.0, "hole_mass_mₑ": 4.6, "hole_density_of_states_mass_mₑ": 10, "effective_density_of_valence_states_at_300_K_per_cm3": 8.3e+20, "valence_top_at": "L", "distance_to_the_next_valence_band_eV": 0.0}, "ground_state": {"method": "r²SCAN", "program": "dft", "energy_above_hull_meV_per_atom": 158, "magnetic_order": "none"}, "notes_on_the_results": {"notes": ["Two bands meet at the conduction bottom, to within 5 meV.", "The remaining notes are on the crystal's structure and ground state.", "Another structure of this formula, one built by analogy with a form of BaLa₂O₄, in space group Pnma, lies 27 meV per atom below the crystal."]}, "run_times": {"this_property": ["r²SCAN single point with band energies (14 atoms, 4×4×4 k-mesh, bands at 16 k-points): 9 s on 4 vCPUs (AMD EPYC).", "r²SCAN single point with band energies, 4 runs (14 atoms, 4×4×4 k-mesh): from 9 s to 21 s (both of those: bands at 320 k-points) on 16 vCPUs (AMD EPYC), summing to 56 s.", "BoltzTraP2, band interpolation and Boltzmann transport (14 atoms, 12 bands, 232 irreducible k-points): 5 s on 4 vCPUs (AMD EPYC).", "Together these used 16 vCPU-minutes."]}}